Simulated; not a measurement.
{"formula": "TlYGeCl6", "space_group": "P312", "property": "orbital make-up of the electronic states", "method": {"name": "r²SCAN+rVV10, with Löwdin's projections of the states", "program": "our DFT code", "known_error": "In our tests on 61 crystals, our DFT code and VASP agreed within 0.05 eV on a centre and 1 point on a share nine times in ten, but another choice of orbitals often changes a share by 10 to 60% of itself, and typically moves a centre by 0.1 eV, or by 0.3 for an early metal's d and 0.7 for a metal's p."}, "notes": ["Our DFT code projects the states on free atoms' orbitals, made orthogonal by Löwdin's method, and our own script averages over energy, so counts and shares are approximate.", "A shell's centre is the mean energy of the middle 80% of its filled states, over all its element's atoms, and its marks are the means around their 10% and 90% points. Its count includes its share of the bonds, so a formally empty shell has one too.", "Energies are from the valence-band top, and states are counted down to −17 eV. A shell may have gaps between its marks, so its centre is a mean and needn't be a level. Weight in a distant band can pull a mark far out, and the centre too.", "The shares of the highest filled and the lowest empty state are means over any states that are degenerate with them. Those within 0.3 eV can differ, since a flatter band nearby can outweigh that state.", "The rest of the states lies in shells that aren't named, such as most elements' outer s, or in no orbital, as between the atoms. Most metals' empty p shells aren't projected on, so their neighbours' counts and shares take in part of that weight.", "The d shell of Y is wide enough to take in part of the neighbours' states, so its weight in the filled states can be too high.", "These states are calculated without spin–orbit coupling, which would split Tl 6p.", "The remaining notes are on the crystal's structure and ground state.", "The gap of a halide in r²SCAN+rVV10 is typically 25 to 35% too narrow, by our tests.", "With spin–orbit coupling a gap in r²SCAN+rVV10 is usually too narrow, so it needn't be nearer the real one than the gap without."], "structure": {"cell": {"a": 6.925, "c": 6.597}, "sites": [["Tl", "1a", 0, 0, 0], ["Y", "1d", "1/3", "2/3", 0.5], ["Ge", "1f", "2/3", "1/3", 0.5], ["Cl", "6l", 0.002, 0.376, 0.2712]], "relaxed_in": "r²SCAN+rVV10", "starting_structure": "a calculated one from the Alexandria database"}, "values": {"filled_shells": {"Tl 6s": {"electrons_per_atom": 2.0, "centre_eV": -3.2, "lower_mark_eV": -4.8, "upper_mark_eV": -0.8}, "Tl 6p": {"electrons_per_atom": 0.7, "centre_eV": null, "lower_mark_eV": null, "upper_mark_eV": -2.0}, "Y 4d": {"electrons_per_atom": 1.6, "centre_eV": null, "lower_mark_eV": null, "upper_mark_eV": -1.6}, "Ge 4s": {"electrons_per_atom": 2.0, "centre_eV": -5.5, "lower_mark_eV": -8.8, "upper_mark_eV": -0.2}, "Ge 4p": {"electrons_per_atom": 1.5, "centre_eV": null, "lower_mark_eV": null, "upper_mark_eV": -2.7}, "Cl 3p": {"electrons_per_atom": 5.4, "centre_eV": -2.49, "lower_mark_eV": -3.9, "upper_mark_eV": -1.4}}, "shares_within_0.3_eV_of_the_valence_band_top_percent": {"Cl 3p": 64, "Ge 4s": 27, "Y 4d": 4, "Tl 6s": 4, "Tl 6p": 1, "the rest": 1}, "shares_within_0.3_eV_of_the_conduction_band_bottom_percent": {"Ge 4p": 41, "Y 4d": 21, "Tl 6p": 19, "Cl 3p": 8, "the rest": 11}, "shares_of_the_highest_filled_state_percent": {"Cl 3p": 59, "Ge 4s": 21, "Tl 6s": 15, "Y 4d": 5, "the rest": 1}, "shares_of_the_lowest_empty_state_percent": {"Ge 4p": 54, "Tl 6p": 19, "Cl 3p": 9, "Y 4d": 6, "the rest": 13}}, "ground_state": {"method": "r²SCAN+rVV10", "program": "our DFT code", "energy_above_hull_meV_per_atom": 53, "magnetic_order": "none"}, "notes_on_the_results": {"notes": ["Part of Tl 6p lies far down, among the s bands, which pull its lower mark down to −14.8 eV, and can pull its centre too, which comes out at −5.37 eV, so neither is given as a value.", "Part of Y 4d lies far down, among the s bands, which pull its lower mark down to −14.7 eV, and can pull its centre too, which comes out at −4.44 eV, so neither is given as a value.", "Part of Ge 4p lies far down, among the s bands, which pull its lower mark down to −14.7 eV, and can pull its centre too, which comes out at −5.02 eV, so neither is given as a value."]}, "run_times": {"this_property": ["Our DFT code, r²SCAN+rVV10 single point with density of states (9 atoms, 100 k-points, 900-point k-mesh for the density of states): 17 s on 16 vCPUs (AMD EPYC)."]}}